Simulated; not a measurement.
{"formula": "LiNpF6", "space_group": "C2/m", "property": "orbital make-up of the electronic states", "method": {"name": "r²SCAN+U (U = 1 eV on Np), with Löwdin's projections of the states", "program": "dft", "known_error": "We haven't tested it with a U on an f shell, and without a U another choice of orbitals often changes a share by 10 to 60% of itself, and typically moves a centre by 0.1 eV, or by 0.3 for an early metal's d and 0.7 for a metal's p."}, "notes": ["The DFT code projects the states on free atoms' orbitals, made orthogonal by Löwdin's method, and our own script averages over energy, so counts and shares are approximate.", "A shell's centre is the mean energy of the middle 80% of its filled states, over all its element's atoms, and its marks are the means around their 10% and 90% points. Its count includes its share of the bonds, so a formally empty shell has one too.", "What a shell has below the lowest energy that is counted, as in the 2s bands of N, O and F, is left out, so its count can be short.", "Energies are from the valence-band top, and states are counted down to −12 eV. A shell may have gaps between its marks, so its centre is a mean and needn't be a level. Weight in a distant band can pull a mark far out, and the centre too.", "The U lowers the filled states of the shell that it acts on and raises the empty ones, so these figures depend on its size.", "In reality the 5f states of Np are much changed by spin–orbit coupling and by correlation, which are left out, so their figures are only a rough guide.", "The shares of the highest filled and the lowest empty state are means over any states that are degenerate with them. Those within 0.3 eV can differ, since a flatter band nearby can outweigh that state.", "The rest of the states lies in shells that aren't named, such as most elements' outer s, or in no orbital, as between the atoms. Most metals' empty p shells aren't projected on, so their neighbours' counts and shares take in part of that weight.", "The d shell of Np is wide enough to take in part of the neighbours' states, so its weight in the filled states can be too high.", "The remaining notes are on the crystal's structure and ground state.", "The ground state's moments on neptunium are the spins alone, without the orbital moments that spin–orbit coupling brings. The real moments on neptunium, and their order, may be quite different, or they may vanish.", "With spin–orbit coupling a gap in r²SCAN+U is usually too narrow, so it needn't be nearer the real one than the gap without.", "r²SCAN+U can choose the wrong magnetic order, or give one to a crystal that really has none."], "caution": "The crystal's structure or ground state is in some doubt; see the notes after the results.", "structure": {"cell": {"a": 9.469, "b": 5.722, "c": 5.513, "beta": 124.17}, "sites": [["Li", "2a", 0, 0, 0], ["Np", "2d", 0, 0.5, 0.5], ["F", "4i", 0.2448, 0, 0.354], ["F", "8j", 0.0571, 0.2479, 0.8115]], "relaxed_in": "r²SCAN+U (U = 1 eV on Np)", "starting_structure": "a calculated one, made by putting other elements into a structure from the Materials Project or the Crystallography Open Database and relaxing it with the learned potential PET-OMat"}, "values": {"filled_shells": {"Np 6d": {"electrons_per_atom": 1.3, "centre_eV": -4.16, "lower_mark_eV": -4.9, "upper_mark_eV": -3.4}, "Np 5f": {"electrons_per_atom": 3.4, "centre_eV": -1.85, "lower_mark_eV": -3.8, "upper_mark_eV": -0.1}, "F 2p": {"electrons_per_atom": 5.4, "centre_eV": -3.31, "lower_mark_eV": -4.6, "upper_mark_eV": -2.3}}, "shares_within_0.3_eV_of_the_valence_band_top_percent": {"Np 5f": 78, "F 2p": 21, "the rest": 1}, "shares_within_0.3_eV_of_the_conduction_band_bottom_percent": {"Np 5f": 86, "F 2p": 13, "the rest": 2}, "shares_of_the_highest_filled_state_percent": {"Np 5f": 75, "F 2p": 24, "the rest": 1}, "shares_of_the_lowest_empty_state_percent": {"Np 5f": 88, "F 2p": 10, "the rest": 2}, "other_spins_edge_below_the_valence_band_top_eV": 1.95, "other_spins_edge_above_the_conduction_band_bottom_eV": 0.54, "top_and_bottom_have_opposite_spins": false}, "ground_state": {"method": "r²SCAN+U", "program": "dft", "energy_above_hull_meV_per_atom": 0, "magnetic_order": "ferromagnetic", "kind_of_order_is_decided_in_this_method": false}, "notes_on_the_results": {"notes": ["The remaining notes are on the crystal's structure and ground state.", "The crystal's relaxation moved far from the starting structure.", "The crystal's relaxation began in space group Fm-3m with 8 atoms in the primitive cell, and didn't keep that symmetry.", "The magnetic order is undecided, since the lowest states are too close to rank with confidence.", "The gap depends on the order: in r²SCAN+U and on the same k-points, another state, with opposed spins and no net moment, has a gap that is 0.06 eV wider.", "The electrons with a U may settle in several states, and this is the lowest that a search found in this cell. An order of f orbitals can distort a crystal far more here than it really does."]}, "run_times": {"this_property": ["r²SCAN+U single point with density of states (8 atoms, 6×6×6 k-mesh, 12×12×12 k-mesh for the density of states, spin-polarised): 42 s on 16 vCPUs (Intel Xeon)."]}}